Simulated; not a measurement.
{"formula": "C12H6Cl4", "space_group": "C2/c", "property": "refractive index and optical absorption", "method": {"name": "r²SCAN+rVV10 by independent particles, moved to HSE06's gap, without excitons, local fields, phonons or spin–orbit coupling", "program": "dft", "known_error": "In our tests on three crystals of molecules or rare-gas atoms the refractive index was 6 to 9% too high, partly because their relaxed cells are denser than the measured ones."}, "notes": ["Local fields, which are strong in a molecule or a molecular ion, would lower the index most along its bonds, and can halve the birefringence.", "The onsets rest on HSE06's gap, which is too narrow in such crystals, and leave out excitons, which lower a real edge and so take back much of that error, or reverse it. In our two tests, that gap lay 0.3 and 0.4 eV above the measured edge of absorption.", "Coordinates of k are in the reciprocal axes of the conventional cell.", "The remaining notes are on the crystal's structure and ground state.", "In a crystal of molecules, the gap in r²SCAN+rVV10 was typically 35 to 45% narrower than by G₀W₀ in our tests."], "values": {"refractive_index_at_long_wavelengths": 1.85, "electronic_permittivity": 3.44, "refractive_index_at_589_nm": 1.91, "refractive_index_at_589_nm_by_polarisation": {"along b": 1.68, "at 35° from a": 1.93, "at 29° from c": 2.1}, "birefringence_at_long_wavelengths": 0.376, "birefringence_at_589_nm": 0.424, "abbe_number": 20, "onset_of_direct_absorption_at_1_per_μm_eV": 4.18, "onset_above_band_gap_eV": 0.18, "onset_of_direct_absorption_at_10_per_μm_eV": 4.4, "direct_absorption_at_589_nm_per_μm": 0, "efficiency_of_an_ideal_solar_cell_0.5_μm_thick_by_direct_absorption_percent": 0.0}, "structure": {"cell": {"a": 12.914, "b": 7.701, "c": 11.238, "beta": 95.98}, "sites": [["C", "8f", 0.0116, 0.2154, 0.3158], ["C", "8f", 0.0398, 0.2887, 0.9896], ["C", "8f", 0.052, 0.2218, 0.5676], ["C", "8f", 0.0601, 0.2871, 0.113], ["C", "8f", 0.104, 0.1484, 0.3746], ["C", "8f", 0.1241, 0.1513, 0.4984], ["H", "8f", 0.0672, 0.2242, 0.6642], ["H", "8f", 0.132, 0.3422, 0.1545], ["H", "8f", 0.1961, 0.0966, 0.5402], ["Cl", "8f", 0.1323, 0.3737, 0.9043], ["Cl", "8f", 0.1981, 0.0545, 0.2951]], "relaxed_in": "r²SCAN+rVV10", "starting_structure": "a measured one from the Crystallography Open Database"}, "ground_state": {"method": "r²SCAN+rVV10", "program": "dft", "energy_above_hull_meV_per_atom": 207, "magnetic_order": "none"}, "notes_on_the_results": {"notes": ["Every transition is moved up by 0.77 eV, which makes the least direct gap 4.00 eV, as in HSE06. That is also its band gap.", "The transition across r²SCAN+rVV10's least direct gap, at the zone-boundary point k = (0.5, 0.5, 0), is forbidden or nearly so: its Kane energy 2|p|²/m is under 0.01 eV. The first transition at that point whose mean Kane energy is 1 eV or more lies 0.72 eV higher.", "Some polarisation reaches 1 per μm at 4.14 eV, and at 4.37 eV all of them do, a spread of 0.24 eV. The first polarisation lies at 23° from c and the last at 41° from c, 65° apart.", "Up to 11 eV, the mean ε₂, smoothed by 0.1 eV, has peaks of 5.7 at 5.3 eV, 0.86 at 7.9 eV and 2.4 at 9.7 eV.", "The remaining notes are on the crystal's structure and ground state.", "Its volume ends 6% smaller than in the measured structure from which it began. The calculation leaves out thermal and zero-point expansion."]}, "run_times": {"this_property": ["HSE06 single point with band energies (44 atoms, 16 k-points, bands at 3 k-points): 30 s on 16 vCPUs (Intel Xeon).", "r²SCAN+rVV10 single point with independent-particle optics (44 atoms, 30 k-points, 205 bands, k·p interpolation between the k-points): 74 s on 16 vCPUs (Intel Xeon).", "r²SCAN+rVV10 single point with independent-particle optics (44 atoms, 30 k-points, 1 k-point for the optics, 67 empty bands): 18 s on 16 vCPUs (AMD EPYC).", "Together these used 33 vCPU-minutes."]}}